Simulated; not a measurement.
{"formula": "TiNb6Mo3", "space_group": "P2_1/m", "property": "electric field gradients and quadrupole couplings", "method": {"name": "r²SCAN", "program": "dft", "known_error": "In our tests on 74 crystals, 83 quadrupole couplings of various elements lay typically 10% from the measured ones, and within 25% four times in five, though small ones can be far off."}, "notes": ["The gradients are for atoms at rest. Vzz is the tensor's principal value of largest size. A coupling is the size of eQVzz/h, for the isotope's tabulated quadrupole moment Q (Stone, IAEA, INDC(NDS)-0833, 2021). A site's number counts its element's sites in the structure's order."], "caution": "Some of these results are doubtful; see the notes after them.", "structure": {"cell": {"a": 7.988, "b": 4.546, "c": 9.764, "beta": 105.21}, "sites": [["Ti", "2e", 0.0474, 0.25, 0.4039], ["Nb", "2e", 0.165, 0.25, 0.7066], ["Nb", "2e", 0.3544, 0.25, 0.2995], ["Nb", "2e", 0.5501, 0.25, 0.9018], ["Nb", "2e", 0.7378, 0.25, 0.4927], ["Nb", "2e", 0.8562, 0.25, 0.7909], ["Nb", "2e", 0.9433, 0.25, 0.0971], ["Mo", "2e", 0.2491, 0.25, 0.0026], ["Mo", "2e", 0.4502, 0.25, 0.6003], ["Mo", "2e", 0.6499, 0.25, 0.1987]], "relaxed_in": "r²SCAN", "starting_structure": "a calculated one from the Alexandria database"}, "values": {"sites": {"Ti": {"Vzz_1e21_V_per_m2": 0.51, "asymmetry": 0.47, "isotope": "49Ti", "quadrupole_coupling_size_MHz": 3.05, "highest_NQR_line_MHz": 0.639}, "Nb1": {"Vzz_1e21_V_per_m2": 1.14, "asymmetry": 0.97, "Vzz_axis": "at 57° to its shortest bond (to Mo)", "isotope": "93Nb", "quadrupole_coupling_size_MHz": 8.85, "highest_NQR_line_MHz": 1.36}, "Nb2": {"Vzz_1e21_V_per_m2": -0.96, "asymmetry": 0.81, "Vzz_axis": "at 63° to its shortest bond (to Mo)", "isotope": "93Nb", "quadrupole_coupling_size_MHz": 7.42, "highest_NQR_line_MHz": 1.17}, "Nb3": {"Vzz_1e21_V_per_m2": -1.24, "asymmetry": 0.06, "Vzz_axis": "at 34° to its shortest bond (to Mo)", "isotope": "93Nb", "quadrupole_coupling_size_MHz": 9.63, "highest_NQR_line_MHz": 1.6}, "Nb4": {"Vzz_1e21_V_per_m2": 0.98, "asymmetry": 0.4, "Vzz_axis": "along a", "isotope": "93Nb", "quadrupole_coupling_size_MHz": 7.55, "highest_NQR_line_MHz": 1.24}, "Nb5": {"Vzz_1e21_V_per_m2": -0.91, "asymmetry": 0.78, "Vzz_axis": "at 35° to its shortest bond (to Nb)", "isotope": "93Nb", "quadrupole_coupling_size_MHz": 7.03, "highest_NQR_line_MHz": 1.11}, "Nb6": {"Vzz_1e21_V_per_m2": -1.33, "asymmetry": 0.77, "Vzz_axis": "towards a neighbouring Mo", "isotope": "93Nb", "quadrupole_coupling_size_MHz": 10.3, "highest_NQR_line_MHz": 1.63}, "Mo1": {"Vzz_1e21_V_per_m2": null}, "Mo2": {"Vzz_1e21_V_per_m2": -0.96, "asymmetry": 0.28, "isotope": "95Mo", "quadrupole_coupling_size_MHz": 0.51, "highest_NQR_line_MHz": 0.151}, "Mo3": {"Vzz_1e21_V_per_m2": null}}}, "ground_state": {"method": "r²SCAN", "program": "dft", "energy_above_hull_meV_per_atom": 19, "magnetic_order": "none"}, "notes_on_the_results": {"notes": ["In 10²¹ V/m², Vzz comes out as −0.45 (asymmetry 0.57) at Mo1 and −0.63 (asymmetry 0.13) at Mo3. That isn't given as a value, since it changes much with the k-points.", "At Nb1, a coarser mesh of k-points changes the gradient by 14%.", "At Nb2, a coarser mesh of k-points changes the gradient by 19%.", "At Nb3, a coarser mesh of k-points changes the gradient by 11%.", "At Nb4, a coarser mesh of k-points changes the gradient by 22%.", "At Nb5, a coarser mesh of k-points changes the gradient by 19%.", "At Nb6, a coarser mesh of k-points changes the gradient by 9%.", "By Löwdin's projections, Nb1's d orbitals hold 4.38 electrons, and dxy + dx²−y² − (dxz + dyz)/2 − dz² is 0.00, with z along the axis of Vzz; Nb3's d orbitals hold 4.24 electrons, and dxy + dx²−y² − (dxz + dyz)/2 − dz² is −0.01, with z along the axis of Vzz; Nb6's d orbitals hold 4.31 electrons, and dxy + dx²−y² − (dxz + dyz)/2 − dz² is +0.03, with z along the axis of Vzz. These counts move charge from anions to cations, so they compare only between sites with like neighbours, and to about 0.03 electron. A positive imbalance makes Vzz more positive, but uneven p orbitals, which aren't counted, often outweigh it.", "At Ti and Mo2, a coarser mesh of k-points may change the gradient by up to a quarter, or by 0.04 × 10²¹ V/m² where it is small.", "Where the asymmetry is near 1, Vzz's sign and axis say little."]}, "run_times": {"this_property": ["r²SCAN single point with electric field gradients, 2 runs (20 atoms): 24 s (270 k-points) and 38 s (540 k-points) on 16 vCPUs (AMD EPYC).", "r²SCAN single point (20 atoms, 270 k-points): 26 s on 16 vCPUs (AMD EPYC).", "Together these used 23 vCPU-minutes."]}}